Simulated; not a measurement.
{"formula": "SrNi2P3", "space_group": "P2_1/c", "property": "relaxed structure and formation energy", "method": {"name": "r²SCAN", "program": "dft", "known_error": "On compounds other than oxides and halides in our tests, it missed measured formation enthalpies by 0.06 eV per atom and volumes by 1.6% on average. Its competing phases and elements may have used any of our builds. Put on one zero, their energies agreed within 0.13 meV per atom in nine of ten, but about one magnetic run in fifty ended in another state."}, "notes": ["The hull is built from a list of measured and predicted phases of these elements, in the same method. Most of those were relaxed by a learned potential and then loosely by DFT, which in a few left the potential's cell as it was.", "In our tests the cohesive energies of 22 transition metals missed by 0.4 eV per atom on average, and a compound carries its elements' errors in proportion.", "A label such as Ni1 counts that element's sites, in the structure's order.", "The formation energy is relative to fcc Sr (ferromagnetic in r²SCAN, unlike the real metal; the moments lower that metal by about 8 meV per Sr atom), ferromagnetic fcc Ni and black P (measured enthalpies usually start from red P or else from white P, which lies higher).", "Our list of phases has no other structure of this formula, so none was compared."], "caution": "Some of these results are doubtful; see the notes after them.", "values": {"formation_energy_eV_per_atom": -0.749, "energy_above_hull_meV_per_atom": 42, "cohesive_energy_eV_per_atom": 4.29, "band_gap_eV": 0.08, "gap_is_direct": false, "least_direct_gap_eV": 0.19, "density_g_per_cm3": 4.39, "volume_Å3_per_atom": 18.79, "magnetic_order": "none", "dimensions_of_bonding": 3, "is_polar": false, "nearest_neighbours_Å": {"Ni–P": 2.16, "Sr–P": 3.01}, "neighbours": {"Sr": "7 P at 3.01 to 3.35 Å and 2 Ni at 3.25 and 3.28 Å [1 more P at 3.68 Å]", "Ni1": "4 P (2 at 2.20 and 2 at 2.22 Å) [NiP₄ square]", "Ni2": "4 P (2 at 2.19 and 2 at 2.28 Å) [NiP₄, flat, with angles of 60, 120 and 180°]", "Ni3": "4 P (1 at 2.16, 1 at 2.17 and 2 at 2.18 Å) [NiP₄, with angles of 92 to 153°]", "P1": "2 Ni at 2.18 and 2.22 Å, 1 P at 2.21 Å and 3 Sr (1 at 3.09, 1 at 3.10 and 1 at 3.35 Å)", "P2": "3 Ni (1 at 2.18, 1 at 2.20 and 1 at 2.28 Å), 1 P at 2.22 Å and 2 Sr at 3.19 and 3.35 Å", "P3": "3 Ni (1 at 2.16, 1 at 2.17 and 1 at 2.19 Å), 1 P at 2.22 Å and 2 Sr at 3.01 and 3.24 Å"}, "shortest_distances_of_other_pairs_Å": {"Ni–Ni": 3.45}, "lowest_mixture_of_other_formulas": [{"formula": "SrNi2P4", "space_group": "Fddd", "share_of_atoms": 0.537, "formation_energy_eV_per_atom": -0.732, "structure_is_from": "the Materials Project"}, {"formula": "SrNi9P5", "space_group": "P6_3/mmc", "share_of_atoms": 0.3, "formation_energy_eV_per_atom": -0.701, "structure_is_from": "the Materials Project"}, {"formula": "Sr3P4", "space_group": "Fdd2", "share_of_atoms": 0.163, "formation_energy_eV_per_atom": -1.147, "structure_is_from": "the Materials Project"}], "energy_above_that_mixture_meV_per_atom": 42}, "structure": {"cell": {"a": 8.059, "b": 5.467, "c": 10.714, "beta": 107.16}, "sites": [["Sr", "4e", 0.2438, 0.055, 0.3508], ["Ni", "2a", 0, 0, 0], ["Ni", "2b", 0.5, 0, 0], ["Ni", "4e", 0.3366, 0.5272, 0.1645], ["P", "4e", 0.0787, 0.1262, 0.5746], ["P", "4e", 0.2726, 0.6146, 0.5733], ["P", "4e", 0.4592, 0.1745, 0.1724]], "relaxed_in": "r²SCAN", "before_relaxation": {"source": "a guess, made by putting other elements into a known structure and scaling its cell", "space_group": "P2_1/c", "cell": {"a": 7.911, "b": 5.482, "c": 11.098, "beta": 106.97}, "sites": [["Sr", "4e", 0.2402, 0.0854, 0.3517], ["Ni", "2a", 0, 0, 0], ["Ni", "2b", 0.5, 0, 0], ["Ni", "4e", 0.3386, 0.5162, 0.1614], ["P", "4e", 0.0697, 0.1205, 0.5694], ["P", "4e", 0.2761, 0.6155, 0.5829], ["P", "4e", 0.4551, 0.152, 0.1741]]}}, "notes_on_the_results": {"notes": ["DFT reaches this structure both by itself and after a learned potential has taken the relaxation's first steps. No distortion of lower symmetry was looked for, except any that an order of spins or orbitals brings, so the crystal may be unstable against one.", "With a gap as narrow as this crystal's, r²SCAN can put the wrong valley lowest, as it does in Ge.", "Through its 7 P, Sr shares edges with 1 Sr and 8 Ni, and corners with 8 Sr and 2 Ni. Through its 4 P, Ni1 shares edges with 4 Sr, and corners with 2 Sr and 6 Ni (Ni–P–Ni 120 to 130°). Through its 4 P, Ni2 shares edges with 4 Sr, and corners with 8 Ni (Ni–P–Ni 105 to 128°). Through its 4 P, Ni3 shares edges with 4 Sr, and corners with 1 Sr and 7 Ni (Ni–P–Ni 105 to 130°).", "No moments survive from a start with parallel spins.", "The band gap is indirect, from the zone-boundary point k = (0, 0.5, 0.5) to a point near k = (0.5, 0.34, 0). The least direct gap lies at a point near k = (0, 0.4, 0). Here k is in the reciprocal axes of the conventional cell.", "In r²SCAN, a gap as narrow as this crystal's is often half the real one, or less."]}, "run_times": {"relaxation_and_ground_state": ["The learned potential PET-OMat, first guess at the structure, which DFT may not use (24 atoms): 12 s on 4 vCPUs (AMD EPYC).", "r²SCAN single point, 6 runs (24 atoms): from 7 s (36 k-points, spin-polarised, light settings) to 20 s (24 k-points, spin-polarised) on 16 vCPUs, summing to 71 s.", "r²SCAN single point (24 atoms, 36 k-points, light settings): 23 s on 4 vCPUs (Intel Xeon).", "r²SCAN relaxation, 2 runs (24 atoms, 6 steps): 8 s (24 k-points) and 12 s (50 k-points) on 16 vCPUs (AMD EPYC).", "r²SCAN single point with band energies, 3 runs (24 atoms, 50 k-points): from 8 s (bands at 15 k-points) to 66 s (bands at 112 k-points) on 16 vCPUs, summing to 86 s.", "Together these used 50 vCPU-minutes."]}}